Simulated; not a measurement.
{"formula": "CeNiRhAs2", "space_group": "P4/nmm", "property": "altermagnetism and spin splitting", "method": {"name": "r²SCAN", "program": "dft", "known_error": "Its classing of a given order agreed with a second analysis for all 137 antiferromagnets in our tests, so it is as sure as the calculated order and structure."}, "notes": ["The remaining notes are on the crystal's structure and ground state.", "r²SCAN leaves the 4f electron of trivalent Ce at the Fermi level, which can make an insulator a metal. A partly filled 4f shell has several states in r²SCAN, and a calculation can end in one that is up to 0.1 eV per atom above the lowest.", "r²SCAN can give a metal moments that are too large, or that the real one lacks, and can choose the wrong order."], "values": {"is_altermagnet": false, "largest_spin_moment_within_a_sphere_μB": 0.87}, "structure": {"origin_choice": 2, "cell": {"a": 4.29, "c": 9.551}, "sites": [["Ce", "2c", 0.25, 0.25, 0.2438], ["Ni", "2a", 0.75, 0.25, 0], ["Rh", "2c", 0.25, 0.25, 0.6213], ["As", "2b", 0.75, 0.25, 0.5], ["As", "2c", 0.25, 0.25, 0.8789]], "relaxed_in": "r²SCAN", "starting_structure": "a calculated one from the Open Quantum Materials Database"}, "ground_state": {"method": "r²SCAN", "program": "dft", "energy_above_hull_meV_per_atom": 43, "magnetic_order": "antiferromagnetic"}, "notes_on_the_results": {"notes": ["In the calculated order, spins are parallel out to 4.29 Å, and opposed in all of the Ce–Ce pairs at 5.56 Å and in all at 5.76 Å. The real crystal's pattern can be another.", "It isn't an altermagnet, since an inversion takes one spin's atoms to the other's, which makes the two spins' bands the same at every k-point. None of the orders that were searched is one.", "The remaining notes are on the crystal's structure and ground state.", "The crystal lies 43 meV per atom above another structure of this formula, one from OQMD in space group P4/nmm too but with its atoms arranged differently."]}}